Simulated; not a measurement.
{"formula": "WOF4", "space_group": "I4", "property": "point defect", "of": {"defect": "Nb on W's site"}, "method": {"name": "r²SCAN+rVV10 supercell at one k-point, searched from several starting structures in PBEsol, relaxed in VASP, given its energies by single points in our DFT code, corrected for its size, and set against HSE06's band edges", "program": "VASP 6.6.1 for the supercells' structures, with our DFT code for their energies, our DFT code for the band edges and the permittivity, and pydefect 0.10.1 for the correction", "known_error": "Twenty-four acceptors' levels were 0.26 eV from measured ones on average, and mostly too deep; formation energies were 0.5 eV off for Schottky and Frenkel pairs, nearly all in halides, and a like calculation of neutral oxygen vacancies was 0.8 eV off. All those tests but the oxygen vacancies' had VASP's energies for the supercells, and not our DFT code's. The cells weren't relaxed again in our DFT code, which would usually change the energies only slightly. A capture's relaxation and emission peak are more sensitive to that."}, "notes": ["Charges from +1 to −1 were calculated, in a supercell of 60 atoms whose images lie 9.8 Å apart. There, at one mean-value k-point, away from Γ, VASP relaxed eleven defect structures with PBEsol, and then, with r²SCAN+rVV10, the best at each charge that the defect held. A relaxation stops, often at its first step in the second functional, once it is predicted to gain under 4 meV more in the first or 8 meV in the second, and that gain is counted. One that runs out of steps may have up to 50 meV left. The size correction (after Kumagai and Oba) uses a static permittivity of 4.0 to 5.6 by axis.", "Where Nb has a partly filled d or f shell, its levels are less sure, since r²SCAN misplaces such a shell.", "Each charge's spin was chosen at a k-point that splits degenerate levels, and in PBEsol unless another came close there, so a higher one may be the true one. Only the nearest neighbours are listed, so longer bonds may be left out. In such a compound of W, HSE06's gap may be too wide as well as too narrow, and the levels' depths err with it. The edges' error also passes into the formation energies of charged states, and of those with a shallow or localised carrier.", "The remaining notes are on the crystal's structure and ground state.", "In a wide-gap oxide of Ti, V, Nb, Ta, Mo or W, the gap in r²SCAN+rVV10 is typically 0 to 15% below the measured edge of absorption, by our tests.", "With spin–orbit coupling a gap in r²SCAN+rVV10 is usually too narrow, so it needn't be nearer the real one than the gap without."], "caution": "Some of these results are doubtful; see the notes after them.", "structure": {"cell": {"a": 6.317, "c": 3.955}, "sites": [["W", "2a", 0, 0, 0], ["O", "2a", 0, 0, 0.4346], ["F", "8c", 0.0857, 0.2746, 0.9186]], "relaxed_in": "r²SCAN+rVV10", "starting_structure": "a calculated one from the Materials Project"}, "values": {"host_band_gap_eV": 6.28, "stable_charges": [0, -1], "further_charges_may_be_stable": true, "transition_levels": [{"charges": "0/-1", "above_valence_band_eV": 2.57, "below_conduction_band_eV": 3.71}], "formation_energy_with_fermi_level_at_valence_band_top_eV": {"0": 2.58, "-1": 5.15}, "formation_energy_with_fermi_level_in_mid_gap_eV": 2.01, "growth_for_these_energies": {"favours_the_defect": "most", "chemical_potentials_from_elements_at_0_K_eV": {"Nb": -8.21, "W": -6.22}, "in_equilibrium_with": ["O₂ gas at 1000 K and 1 bar", "solid WO₂F₂ from the Materials Project", "solid NbF₅ from the Materials Project"]}, "unpaired_electrons": {"0": 1, "-1": 0}, "capture_of_a_carrier": {"charge_before": 0, "captures": "electron", "zero_phonon_line_eV": 3.71, "relaxation_energy_eV": 2.05, "mean_phonon_energy_meV": 44, "huang_rhys_factor": 46.8, "classical_barrier_to_nonradiative_capture_eV": 0.33, "emission_peak_if_radiative_eV": 1.66, "emission_width_at_300_K_eV": 0.85}}, "ground_state": {"method": "r²SCAN+rVV10", "program": "our DFT code", "energy_above_hull_meV_per_atom": 0, "magnetic_order": "none"}, "notes_on_the_results": {"notes": ["Aligned by the mean electrostatic potential, HSE06's valence-band top lies 0.89 eV below r²SCAN+rVV10's, and its conduction-band bottom 0.50 eV above r²SCAN+rVV10's, whose gap is 4.89 eV with the supercell's settings. These values leave out spin–orbit coupling, which narrows the ground state's gap by 0.13 eV. Unless it is said below, a deep level stays put while those edges move, so its depth changes by that edge's shift.", "The formation energies and levels are from single points in our DFT code with r²SCAN+rVV10, at the same k-point, on the structures that VASP relaxed: the perfect cell's and the defect's at charges of +1, 0 and −1. The elements' energies are our DFT code's too, as the chemical potentials are. The structures, the spins, the orbitals that decide which states count and the relaxation that follows a capture are VASP's. So are r²SCAN's own gap and band edges above, and the energy by which the perfect crystal traps a carrier, which therefore compares only roughly with the energies here.", "At a charge of −1, it has 1 O at 1.83 Å and 4 F at 1.92 Å, where W had 1 O at 1.72 Å and 4 F at 1.85 Å. At a charge of 0, with one unpaired electron and 75% of the atoms' spin on one O, it has 4 F at 1.90 Å and 2 O at 2.00 to 2.13 Å, where W had 2 O at 1.72 to 2.24 Å and 4 F at 1.85 Å. At a charge of +1, with two unpaired electrons and 83% of the atoms' spin on one O, it has 4 F at 1.90 Å and 2 O at 1.92 to 2.28 Å, where W had 1 O at 1.72 Å and 4 F at 1.85 Å, and lies 0.6 Å off the site.", "At a charge of 0 the defect can capture an electron from the conduction-band bottom, which frees 3.71 eV. The atoms then move, by 4.8 amu^½ Å in mass-weighted distance, and give 2.05 eV to phonons, so the emission peaks at 1.66 eV. Of that relaxation, 0.34 eV is the correction for the cell's size, mostly for the ions' polarisation beyond it. The motion and its forces are only those within the cell. By the forces that set off that motion, the phonons' mean energy is 44 meV, and so the Huang–Rhys factor is 47. That makes the band 0.71 eV wide at half its height in the cold, and 0.85 eV at 300 K. The two states' parabolas cross 0.33 eV up, which is the classical barrier to capture without light. Any error in HSE06's gap passes into these energies. Stiff modes rule the phonons' mean energy, so the Huang–Rhys factor is a lower bound. This isn't the light of a transition within Nb's own d or f shells, which wasn't calculated. The electron is taken from its band's edge, though by this method it first traps itself in this crystal, by 0.72 eV, which would lower the zero-phonon line by as much. In our tests in GaN, this method's emission peaks were 0.15 to 0.9 eV too low.", "At a charge of +1, but for the move of the valence-band top to HSE06's, holes are bound hardly more deeply than in the perfect crystal, if at all, and may lie on the host. So that charge isn't counted. Whether a charge more positive than 0 is stable isn't known, since that turns on an energy that this method can't give.", "These numbers aren't settled, and are only for information. With the Fermi level at the valence-band top, the formation energy came out at 1.19 eV at a charge of +1. Counted from the valence-band top, the runs put the level (+1/0) at 1.39 eV.", "F₂ and O₂ are taken as no richer than at 1000 K and 1 bar, and all else is at 0 K. With the Fermi level less than 1.13 eV below the conduction-band bottom its energy is below zero, so it would form until it had pushed the Fermi level back."]}, "run_times": {"this_property": ["Our DFT code, r²SCAN single point, 2 runs (6 atoms): 5 s (108 k-points) and 9 s (500 k-points) on 4 vCPUs (AMD EPYC).", "Our DFT code, r²SCAN single point with band energies, 3 runs (6 atoms, 108 k-points): from 6 s (bands at 59 k-points) to 10 s (bands at 113 k-points) on 4 vCPUs (AMD EPYC), summing to 22 s.", "Our DFT code, HSE06 single point with band energies (6 atoms, 81 k-points, bands at 5 k-points): 18 s on 16 vCPUs (AMD EPYC).", "Our DFT code, r²SCAN single point with band energies (6 atoms, 360 k-points, bands at 4 k-points): 7 s on 4 vCPUs (AMD EPYC).", "Our DFT code, r²SCAN DFPT Γ-point phonons, permittivity and Born charges with their ground state (6 atoms, 108 k-points, further k-points of its own for the field's response): 46 s on 4 vCPUs (Intel Xeon Platinum 8223CL).", "pydefect, finite-size charge corrections, 12 runs: 2 to 3 s each on 4 vCPUs (Intel Xeon), summing to 26 s.", "Our DFT code, r²SCAN+rVV10 single point, 4 runs (60 atoms, 1 k-point): from 29 s (charged cell) to 41 s (spin-polarised) on 4 vCPUs (Intel Xeon), summing to 2.3 min.", "Our DFT code, r²SCAN+rVV10 single point with band energies (6 atoms, 360 k-points, bands at 4 k-points): 12 s on 4 vCPUs (Intel Xeon).", "Its runs, timed or not, include those on the perfect crystal, and any on an element, but not those behind its hull of competing phases."]}}